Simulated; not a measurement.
{"formula": "CsKTi2Br8", "space_group": "P-1", "property": "relaxed structure and formation energy", "method": {"name": "r²SCAN+U+rVV10 (U = 1.4 eV on Ti)", "program": "dft", "known_error": "On oxides and halides with a U in our tests, it missed measured formation enthalpies by 0.03 eV per atom and volumes by 2% on average. Its competing phases and elements may have used any of our builds. Put on one zero, their energies agreed within 0.13 meV per atom in nine of ten, but about one magnetic run in fifty ended in another state."}, "notes": ["A learned potential took the relaxation's first steps, and DFT finished it. No distortion of lower symmetry was looked for, except any that an order of spins or orbitals brings, so the crystal may be unstable against one.", "The hull is built from a list of measured and predicted phases of these elements, in the same method. Most of those were relaxed by a learned potential and then loosely by DFT, which in a few left the potential's cell as it was.", "The energies of the metals with a U, and of O₂, F₂ and Cl₂, each have a shift that is fitted to measured formation enthalpies.", "A label such as Br1 counts that element's sites, in the structure's order.", "The formation energy is relative to bcc Cs, bcc K, Ti's fitted energy and solid Br₂.", "Our list of phases has no other structure of this formula, so none was compared.", "In our tests on five chlorides and bromides, the gap in r²SCAN with a U was up to 1.5 eV too narrow.", "r²SCAN+U+rVV10 can choose the wrong magnetic order, or give one to a crystal that really has none.", "A U can give moments to a compound with one d electron that really has none, as it does the metal SrVO₃, and VO₂, whose ions really pair.", "With a U, an order of the d orbitals can distort a crystal far more than it really does."], "caution": "Some of these results are doubtful; see the notes after them.", "values": {"formation_energy_eV_per_atom": -1.556, "energy_above_hull_meV_per_atom": 108, "band_gap_eV": 1.46, "gap_is_direct": true, "least_direct_gap_eV": 1.46, "density_g_per_cm3": 3.46, "volume_Å3_per_atom": 36.27, "magnetic_order": "ferromagnetic", "kind_of_order_is_decided_in_this_method": false, "net_moment_μB_per_formula_unit": 2.0, "dimensions_of_bonding": 3, "is_polar": false, "nearest_neighbours_Å": {"Ti–Br": 2.43, "K–Br": 3.25, "Cs–Br": 3.74}, "neighbours": {"Cs": "12 Br at 3.74 to 4.18 Å [CsBr₁₂ cuboctahedron]", "K": "6 Br (2 at 3.25 and 4 at 3.26 Å) [KBr₆ octahedron, angles 87 to 93°]", "Ti": "4 Br (2 at 2.43 and 2 at 2.44 Å) [TiBr₄ tetrahedron, angles 106 to 113°]", "Br1, Br2 and Br4": "1 Ti at 2.43 to 2.44 Å, 1 K at 3.25 to 3.26 Å and 1 Cs at 3.74 to 3.83 Å", "Br3": "1 Ti at 2.43 Å and 3 Cs (1 at 4.05, 1 at 4.17 and 1 at 4.18 Å)"}, "lowest_mixture_of_other_formulas": [{"formula": "CsTi2Br7", "space_group": "P2_1/m", "share_of_atoms": 0.417, "formation_energy_eV_per_atom": -1.596, "structure_is_by_analogy": true}, {"formula": "K3Ti2Br9", "space_group": "P2_1", "share_of_atoms": 0.389, "formation_energy_eV_per_atom": -1.679, "structure_is_by_analogy": true}, {"formula": "Cs3Ti2Br9", "space_group": "Cmc2_1", "share_of_atoms": 0.194, "formation_energy_eV_per_atom": -1.778, "structure_is_by_analogy": true}], "energy_above_that_mixture_meV_per_atom": 108}, "structure": {"cell": {"a": 7.066, "b": 7.131, "c": 10.61, "alpha": 90.2, "beta": 109.18, "gamma": 118.53}, "sites": [["Cs", "1a", 0, 0, 0], ["K", "1g", 0, 0.5, 0.5], ["Ti", "2i", 0.4951, 0.7473, 0.2354], ["Br", "2i", 0.1036, 0.1714, 0.6851], ["Br", "2i", 0.2505, 0.429, 0.3104], ["Br", "2i", 0.3202, 0.6612, 0.9886], ["Br", "2i", 0.4925, 0.9259, 0.6835]], "relaxed_in": "r²SCAN+U+rVV10 (U = 1.4 eV on Ti)", "before_relaxation": {"source": "a calculated one from the Alexandria database", "space_group": "R-3", "cell": {"a": 7.374, "c": 31.319}, "sites": [["Cs", "3a", 0, 0, 0], ["K", "3b", 0, 0, 0.5], ["Ti", "6c", 0, 0, 0.2544], ["Br", "6c", 0, 0, 0.3318], ["Br", "18f", 0.0005, 0.3762, 0.4366]]}}, "notes_on_the_results": {"notes": ["The lowest orders that were compared lie within 1 meV per magnetic atom of each other, so in this method the crystal would order only below about 10 K, if at all, unless other pairs of spins couple more strongly.", "The crystal's relaxation began in space group R-3 with 12 atoms in the primitive cell, and didn't keep that symmetry.", "The magnetic order is undecided, since the lowest states are too close to rank with confidence.", "Occupations of the d shells' natural orbitals, out of 1 for each spin, with U = 1.4 eV on Ti: Ti, majority 0.99, 0.23, 0.22, 0.16, 0.14 and minority 0.19, 0.18, 0.16, 0.11, 0.08.", "The electrons with a U may settle in several states, and this is the lowest that a search found in this cell. The orbitals with a U have less symmetry than the starting structure, and the atoms were free to follow.", "The band gap is direct, at the zone-boundary point k = (−0.5, 0.5, 0.5). Both edges of the gap belong to the majority spin. Here k is in the reciprocal axes of the conventional cell."]}, "run_times": {"relaxation_and_ground_state": ["The learned potential PET-MAD, first guess at the structure, which DFT may not use (12 atoms): 14 s on 4 vCPUs (AMD EPYC).", "r²SCAN+U+rVV10 single point (12 atoms, 25 k-points, spin-polarised): 37 s on 4 vCPUs (AMD EPYC).", "r²SCAN+U+rVV10 search for the lowest filling of the orbitals, 3 runs (12 atoms, spin-polarised, light settings): from 17 s (8 k-points) to 4.9 min (2×2×2 k-mesh) on 4 vCPUs (AMD EPYC), summing to 6.3 min.", "r²SCAN+U+rVV10 single point, 14 runs (12 atoms): from 6 s (18 k-points, light settings) to 29 s (25 k-points, spin-polarised) on 4 vCPUs (AMD EPYC), summing to 2.8 min.", "r²SCAN+U+rVV10 single point, 16 runs (spin-polarised): from 5 s (24 atoms, 9 k-points, light settings) to 10 s (12 atoms, 32 k-points) on 16 vCPUs (AMD EPYC), summing to 1.7 min.", "r²SCAN+U+rVV10 relaxation, 6 runs (spin-polarised): from 16 s (12 atoms, 25 k-points, 7 steps) to 31 s (12 atoms, 120 k-points, 2 steps) on 16 vCPUs (AMD EPYC), summing to 2.2 min.", "r²SCAN+U+rVV10 single point with band energies, 3 runs (12 atoms, 120 k-points, spin-polarised): from 17 s (bands at 40 k-points) to 23 s (bands at 92 k-points) on 16 vCPUs (AMD EPYC), summing to 57 s.", "Together these used 2.0 vCPU-hours."]}}